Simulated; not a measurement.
{"series": "the dangling bonds of one stack, in a stack of SiO₂ on Si(001) (model 2)", "what_changes": "its site", "about": "These values are gathered from the members' own records, and the series may have further members that aren't given here. A pair of members is compared in the methods that have both. The methods disagree on it if two put it in opposite orders, each by more than any stated margin, and it's otherwise too close to tell if one is within that margin. Signs are counted likewise. A percentage is null where the mean size is within the margin. Agreement between methods doesn't show that they're right.", "quantities": [{"quantity": "the level 0/−1, in eV over the valence edge of Si", "methods_and_checks": ["Plane-wave PAW DFT, with waves that fade out about a cutoff of 510 eV and end at 561, the one k-point (¼, ¼, ¼) and 0.01 eV of Gaussian smearing. The meta-GGA r²SCAN and the screened hybrid HSE06 each relaxed all the atoms, at a fixed lattice. Each cell is a periodic stack of 200 to 350 atoms or so, and a charge's images are corrected for in a model of layered dielectrics. Each charge has the lowest form that a search found near that site with the charge kept at the defect. Where a level lies outside the stack's gap, one of its charges is only metastable, and may lie several eV over a form that gives its carrier to the bands. A layer's band edges are calculated apart, in the same functional on a k-mesh, and lined up by the potential at its inner atoms. They are the bulk material's, and lack a thin layer's confinement, though a monolayer's are those of the lone sheet. A crystal's have r²SCAN's shift from spin–orbit coupling, which nothing else has, and a glass's lie in the tails of its bands. Against 10 measured levels of dangling bonds at Si and SiC under SiO₂, HSE06 was 0.58 eV off on average (28% of the gap). That failed our check, as it did no better between like cases than predicting no change. On Si its +1/0 levels were on average 0.31 eV too low (28%), and its 0/−1 levels 0.13 eV too high (12%). On SiC those of a C adatom over a second-layer C, which may not be the measured centre, were 2.01 eV too high (62%). Against 46 measured levels of main-group defects in bulk crystals, placed in the middle of such stacks' channels, HSE06 gave a value for 43, and was 0.13 eV off on average (7% of the gap). That missed our marks, but beat predicting no change between like cases. Against 24 measured levels of transition metals placed likewise, HSE06 was 0.18 eV off on average (13% of the gap). That passed our check. Against 9 measured levels in insulators, which are less surely assigned, HSE06 gave a value for 7, and was 0.54 eV off on average (8% of the insulator's calculated gap), mostly too low. That missed our marks, but beat predicting no change between like cases. Against 36 measured valence offsets at insulators, HSE06 was 0.73 eV off on average (36% of their size), mostly too low. That missed our marks, but beat predicting no change between like cases. HSE06's isotropic hyperfine couplings were a median of 22% from 9 measured ones. That missed our marks, but beat predicting no change between like cases."], "members": [{"member": "a dangling bond on O, backed by one Si, 3.8 Å into the amorphous SiO₂ from interface 2, Si(001) under SiO₂ (at H143)", "note": "In charge −1 the atoms ended in different forms in HSE06 and r²SCAN, so part of their difference is one of structure.", "HSE06": -0.39, "HISS": -0.08, "TASK": -0.49}, {"member": "a dangling bond on Si, backed by three O, 2.6 Å into the amorphous SiO₂ from interface 1, Si(001) under SiO₂ (at H141)", "HSE06": 1.5, "HISS": 1.85, "TASK": 1.54, "r²SCAN": 1.25}, {"member": "a dangling bond on Si, backed by three Si (a centre of the Pb family), 1.1 Å into the Si from interface 1, Si(001) under SiO₂ (at H132)", "HSE06": 0.99, "HISS": 1.31, "TASK": 0.81, "r²SCAN": 0.73}, {"member": "a dangling bond on Si, backed by three Si (a centre of the Pb family), 1.3 Å into the Si from interface 2, Si(001) under SiO₂ (at H136)", "HSE06": 0.72, "HISS": 1.07, "TASK": 0.54, "r²SCAN": 0.49}, {"member": "a dangling bond on Si, backed by three Si (a model of the Pb1 centre), 1.1 Å into the Si from interface 2, Si(001) under SiO₂ (at H139)", "HSE06": 1.12, "HISS": 1.46, "TASK": 0.95, "r²SCAN": 0.86}, {"member": "a dangling bond on Si, backed by two O and one Si, 0.9 Å into the amorphous SiO₂ from interface 1, Si(001) under SiO₂ (at H134)", "note": "In HSE06 these two charges are never the lowest together. In HSE06's charge +1 every held start rebonded, so that the defect left the site at which it was made, or spread into the glass. A level to a charge that stayed includes that rearrangement, which needn't be undone when the carrier returns. In r²SCAN charge 0 lies 1.61 eV lower, by its relaxation alone, once the defect has moved to a site nearby, which isn't counted here. In r²SCAN charge −1 lies 1.92 eV lower, by its relaxation alone, once the defect has moved to a site nearby, which isn't counted here.", "HSE06": 1.31, "HISS": 1.68, "TASK": 1.21, "r²SCAN": 1.05}], "agreement": {"margin": 0.05, "HISS against HSE06": {"on_each_member's_sign": {"agree": 6, "disagree": 0}, "on_each_pair's_order": {"agree": 15, "disagree": 0}, "mean_difference": 0.34, "mean_absolute_difference_as_percent_of_the_mean_size": 33.8, "mean_absolute_difference_in_changes_between_members_as_percent_of_their_mean_size": 3.5}, "TASK against HSE06": {"on_each_member's_sign": {"agree": 6, "disagree": 0}, "on_each_pair's_order": {"agree": 15, "disagree": 0}, "mean_difference": -0.115, "mean_absolute_difference_as_percent_of_the_mean_size": 12.8, "mean_absolute_difference_in_changes_between_members_as_percent_of_their_mean_size": 12.4}, "r²SCAN against HSE06": {"on_each_member's_sign": {"agree": 5, "disagree": 0}, "on_each_pair's_order": {"agree": 10, "disagree": 0}, "mean_difference": -0.252, "mean_absolute_difference_as_percent_of_the_mean_size": 22.3, "mean_absolute_difference_in_changes_between_members_as_percent_of_their_mean_size": 3.7}}}, {"quantity": "the formation energy of charge 0, in eV, from the site with its H, with atoms exchanged with their elements", "methods_and_checks": ["Plane-wave PAW DFT, with waves that fade out about a cutoff of 510 eV and end at 561, the one k-point (¼, ¼, ¼) and 0.01 eV of Gaussian smearing. The meta-GGA r²SCAN and the screened hybrid HSE06 each relaxed all the atoms, at a fixed lattice. Each cell is a periodic stack of 200 to 350 atoms or so, and a charge's images are corrected for in a model of layered dielectrics. Each charge has the lowest form that a search found near that site with the charge kept at the defect. Where a level lies outside the stack's gap, one of its charges is only metastable, and may lie several eV over a form that gives its carrier to the bands. A layer's band edges are calculated apart, in the same functional on a k-mesh, and lined up by the potential at its inner atoms. They are the bulk material's, and lack a thin layer's confinement, though a monolayer's are those of the lone sheet. A crystal's have r²SCAN's shift from spin–orbit coupling, which nothing else has, and a glass's lie in the tails of its bands. Against 10 measured levels of dangling bonds at Si and SiC under SiO₂, HSE06 was 0.58 eV off on average (28% of the gap). That failed our check, as it did no better between like cases than predicting no change. On Si its +1/0 levels were on average 0.31 eV too low (28%), and its 0/−1 levels 0.13 eV too high (12%). On SiC those of a C adatom over a second-layer C, which may not be the measured centre, were 2.01 eV too high (62%). Against 46 measured levels of main-group defects in bulk crystals, placed in the middle of such stacks' channels, HSE06 gave a value for 43, and was 0.13 eV off on average (7% of the gap). That missed our marks, but beat predicting no change between like cases. Against 24 measured levels of transition metals placed likewise, HSE06 was 0.18 eV off on average (13% of the gap). That passed our check. Against 9 measured levels in insulators, which are less surely assigned, HSE06 gave a value for 7, and was 0.54 eV off on average (8% of the insulator's calculated gap), mostly too low. That missed our marks, but beat predicting no change between like cases. Against 36 measured valence offsets at insulators, HSE06 was 0.73 eV off on average (36% of their size), mostly too low. That missed our marks, but beat predicting no change between like cases. HSE06's isotropic hyperfine couplings were a median of 22% from 9 measured ones. That missed our marks, but beat predicting no change between like cases."], "members": [{"member": "a dangling bond on O, backed by one Si, 3.8 Å into the amorphous SiO₂ from interface 2, Si(001) under SiO₂ (at H143)", "note": "In charge −1 the atoms ended in different forms in HSE06 and r²SCAN, so part of their difference is one of structure.", "HSE06": 3.16, "HISS": 3.2}, {"member": "a dangling bond on Si, backed by three O, 2.6 Å into the amorphous SiO₂ from interface 1, Si(001) under SiO₂ (at H141)", "HSE06": 1.98, "HISS": 2.06, "r²SCAN": 1.92}, {"member": "a dangling bond on Si, backed by three Si (a centre of the Pb family), 1.1 Å into the Si from interface 1, Si(001) under SiO₂ (at H132)", "HSE06": 1.08, "HISS": 1.15, "r²SCAN": 1.02}, {"member": "a dangling bond on Si, backed by three Si (a centre of the Pb family), 1.3 Å into the Si from interface 2, Si(001) under SiO₂ (at H136)", "HSE06": 1.13, "HISS": 1.19, "r²SCAN": 1.08}, {"member": "a dangling bond on Si, backed by three Si (a model of the Pb1 centre), 1.1 Å into the Si from interface 2, Si(001) under SiO₂ (at H139)", "HSE06": 1.04, "HISS": 1.11, "r²SCAN": 0.99}, {"member": "a dangling bond on Si, backed by two O and one Si, 0.9 Å into the amorphous SiO₂ from interface 1, Si(001) under SiO₂ (at H134)", "note": "In HSE06's charge +1 every held start rebonded, so that the defect left the site at which it was made, or spread into the glass. A level to a charge that stayed includes that rearrangement, which needn't be undone when the carrier returns. In r²SCAN charge 0 lies 1.61 eV lower, by its relaxation alone, once the defect has moved to a site nearby, which isn't counted here. In r²SCAN charge −1 lies 1.92 eV lower, by its relaxation alone, once the defect has moved to a site nearby, which isn't counted here.", "HSE06": 1.46, "HISS": 1.55, "r²SCAN": 1.42}], "agreement": {"margin": 0.05, "all methods": {"on_each_member's_sign": {"agree": 6, "disagree": 0}, "on_each_pair's_order": {"agree": 13, "disagree": 0, "too_close_to_tell": 2}}, "HISS against HSE06": {"on_each_member's_sign": {"agree": 6, "disagree": 0}, "on_each_pair's_order": {"agree": 13, "disagree": 0, "too_close_to_tell": 2}, "mean_difference": 0.0683, "mean_absolute_difference_as_percent_of_the_mean_size": 4.2, "mean_absolute_difference_in_changes_between_members_as_percent_of_their_mean_size": 2.3}, "r²SCAN against HSE06": {"on_each_member's_sign": {"agree": 5, "disagree": 0}, "on_each_pair's_order": {"agree": 8, "disagree": 0, "too_close_to_tell": 2}, "mean_difference": -0.052, "mean_absolute_difference_as_percent_of_the_mean_size": 3.9, "mean_absolute_difference_in_changes_between_members_as_percent_of_their_mean_size": 2.2}}}, {"quantity": "the formation energy of charge −1, in eV, from the site with its H, with atoms exchanged with their elements and the Fermi level at the valence edge of Si", "methods_and_checks": ["Plane-wave PAW DFT, with waves that fade out about a cutoff of 510 eV and end at 561, the one k-point (¼, ¼, ¼) and 0.01 eV of Gaussian smearing. The meta-GGA r²SCAN and the screened hybrid HSE06 each relaxed all the atoms, at a fixed lattice. Each cell is a periodic stack of 200 to 350 atoms or so, and a charge's images are corrected for in a model of layered dielectrics. Each charge has the lowest form that a search found near that site with the charge kept at the defect. Where a level lies outside the stack's gap, one of its charges is only metastable, and may lie several eV over a form that gives its carrier to the bands. A layer's band edges are calculated apart, in the same functional on a k-mesh, and lined up by the potential at its inner atoms. They are the bulk material's, and lack a thin layer's confinement, though a monolayer's are those of the lone sheet. A crystal's have r²SCAN's shift from spin–orbit coupling, which nothing else has, and a glass's lie in the tails of its bands. Against 10 measured levels of dangling bonds at Si and SiC under SiO₂, HSE06 was 0.58 eV off on average (28% of the gap). That failed our check, as it did no better between like cases than predicting no change. On Si its +1/0 levels were on average 0.31 eV too low (28%), and its 0/−1 levels 0.13 eV too high (12%). On SiC those of a C adatom over a second-layer C, which may not be the measured centre, were 2.01 eV too high (62%). Against 46 measured levels of main-group defects in bulk crystals, placed in the middle of such stacks' channels, HSE06 gave a value for 43, and was 0.13 eV off on average (7% of the gap). That missed our marks, but beat predicting no change between like cases. Against 24 measured levels of transition metals placed likewise, HSE06 was 0.18 eV off on average (13% of the gap). That passed our check. Against 9 measured levels in insulators, which are less surely assigned, HSE06 gave a value for 7, and was 0.54 eV off on average (8% of the insulator's calculated gap), mostly too low. That missed our marks, but beat predicting no change between like cases. Against 36 measured valence offsets at insulators, HSE06 was 0.73 eV off on average (36% of their size), mostly too low. That missed our marks, but beat predicting no change between like cases. HSE06's isotropic hyperfine couplings were a median of 22% from 9 measured ones. That missed our marks, but beat predicting no change between like cases."], "members": [{"member": "a dangling bond on O, backed by one Si, 3.8 Å into the amorphous SiO₂ from interface 2, Si(001) under SiO₂ (at H143)", "note": "In charge −1 the atoms ended in different forms in HSE06 and r²SCAN, so part of their difference is one of structure.", "HSE06": 2.77, "HISS": 3.13, "r²SCAN": 2.43}, {"member": "a dangling bond on Si, backed by three O, 2.6 Å into the amorphous SiO₂ from interface 1, Si(001) under SiO₂ (at H141)", "HSE06": 3.48, "HISS": 3.91, "r²SCAN": 3.17}, {"member": "a dangling bond on Si, backed by three Si (a centre of the Pb family), 1.1 Å into the Si from interface 1, Si(001) under SiO₂ (at H132)", "HSE06": 2.07, "HISS": 2.46, "r²SCAN": 1.75}, {"member": "a dangling bond on Si, backed by three Si (a centre of the Pb family), 1.3 Å into the Si from interface 2, Si(001) under SiO₂ (at H136)", "HSE06": 1.86, "HISS": 2.26, "r²SCAN": 1.56}, {"member": "a dangling bond on Si, backed by three Si (a model of the Pb1 centre), 1.1 Å into the Si from interface 2, Si(001) under SiO₂ (at H139)", "HSE06": 2.16, "HISS": 2.57, "r²SCAN": 1.85}, {"member": "a dangling bond on Si, backed by two O and one Si, 0.9 Å into the amorphous SiO₂ from interface 1, Si(001) under SiO₂ (at H134)", "note": "In HSE06's charge +1 every held start rebonded, so that the defect left the site at which it was made, or spread into the glass. A level to a charge that stayed includes that rearrangement, which needn't be undone when the carrier returns. In r²SCAN charge 0 lies 1.61 eV lower, by its relaxation alone, once the defect has moved to a site nearby, which isn't counted here. In r²SCAN charge −1 lies 1.92 eV lower, by its relaxation alone, once the defect has moved to a site nearby, which isn't counted here.", "HSE06": 2.78, "HISS": 3.23, "r²SCAN": 2.47}], "agreement": {"margin": 0.05, "all methods": {"on_each_member's_sign": {"agree": 6, "disagree": 0}, "on_each_pair's_order": {"agree": 14, "disagree": 0, "too_close_to_tell": 1}}, "HISS against HSE06": {"on_each_member's_sign": {"agree": 6, "disagree": 0}, "on_each_pair's_order": {"agree": 14, "disagree": 0, "too_close_to_tell": 1}, "mean_difference": 0.407, "mean_absolute_difference_as_percent_of_the_mean_size": 16.1, "mean_absolute_difference_in_changes_between_members_as_percent_of_their_mean_size": 5.4}, "r²SCAN against HSE06": {"on_each_member's_sign": {"agree": 6, "disagree": 0}, "on_each_pair's_order": {"agree": 14, "disagree": 0, "too_close_to_tell": 1}, "mean_difference": -0.315, "mean_absolute_difference_as_percent_of_the_mean_size": 12.5, "mean_absolute_difference_in_changes_between_members_as_percent_of_their_mean_size": 2.1}}}, {"quantity": "the level +1/0, in eV over the valence edge of Si", "methods_and_checks": ["Plane-wave PAW DFT, with waves that fade out about a cutoff of 510 eV and end at 561, the one k-point (¼, ¼, ¼) and 0.01 eV of Gaussian smearing. The meta-GGA r²SCAN and the screened hybrid HSE06 each relaxed all the atoms, at a fixed lattice. Each cell is a periodic stack of 200 to 350 atoms or so, and a charge's images are corrected for in a model of layered dielectrics. Each charge has the lowest form that a search found near that site with the charge kept at the defect. Where a level lies outside the stack's gap, one of its charges is only metastable, and may lie several eV over a form that gives its carrier to the bands. A layer's band edges are calculated apart, in the same functional on a k-mesh, and lined up by the potential at its inner atoms. They are the bulk material's, and lack a thin layer's confinement, though a monolayer's are those of the lone sheet. A crystal's have r²SCAN's shift from spin–orbit coupling, which nothing else has, and a glass's lie in the tails of its bands. Against 10 measured levels of dangling bonds at Si and SiC under SiO₂, HSE06 was 0.58 eV off on average (28% of the gap). That failed our check, as it did no better between like cases than predicting no change. On Si its +1/0 levels were on average 0.31 eV too low (28%), and its 0/−1 levels 0.13 eV too high (12%). On SiC those of a C adatom over a second-layer C, which may not be the measured centre, were 2.01 eV too high (62%). Against 46 measured levels of main-group defects in bulk crystals, placed in the middle of such stacks' channels, HSE06 gave a value for 43, and was 0.13 eV off on average (7% of the gap). That missed our marks, but beat predicting no change between like cases. Against 24 measured levels of transition metals placed likewise, HSE06 was 0.18 eV off on average (13% of the gap). That passed our check. Against 9 measured levels in insulators, which are less surely assigned, HSE06 gave a value for 7, and was 0.54 eV off on average (8% of the insulator's calculated gap), mostly too low. That missed our marks, but beat predicting no change between like cases. Against 36 measured valence offsets at insulators, HSE06 was 0.73 eV off on average (36% of their size), mostly too low. That missed our marks, but beat predicting no change between like cases. HSE06's isotropic hyperfine couplings were a median of 22% from 9 measured ones. That missed our marks, but beat predicting no change between like cases."], "members": [{"member": "a dangling bond on Si, backed by three O, 2.6 Å into the amorphous SiO₂ from interface 1, Si(001) under SiO₂ (at H141)", "HSE06": 0.01, "HISS": 0.06, "TASK": -0.53, "r²SCAN": -0.35}, {"member": "a dangling bond on Si, backed by three Si (a centre of the Pb family), 1.1 Å into the Si from interface 1, Si(001) under SiO₂ (at H132)", "HSE06": -0.08, "HISS": -0.01, "TASK": -0.32, "r²SCAN": -0.27}, {"member": "a dangling bond on Si, backed by three Si (a centre of the Pb family), 1.3 Å into the Si from interface 2, Si(001) under SiO₂ (at H136)", "HSE06": -0.18, "HISS": -0.07, "TASK": -0.52, "r²SCAN": -0.39}, {"member": "a dangling bond on Si, backed by three Si (a model of the Pb1 centre), 1.1 Å into the Si from interface 2, Si(001) under SiO₂ (at H139)", "HSE06": 0.06, "HISS": 0.15, "TASK": -0.22, "r²SCAN": -0.17}, {"member": "a dangling bond on Si, backed by two O and one Si, 0.9 Å into the amorphous SiO₂ from interface 1, Si(001) under SiO₂ (at H134)", "note": "In HSE06 these two charges are never the lowest together. In HSE06's charge +1 every held start rebonded, so that the defect left the site at which it was made, or spread into the glass. A level to a charge that stayed includes that rearrangement, which needn't be undone when the carrier returns. In r²SCAN charge 0 lies 1.61 eV lower, by its relaxation alone, once the defect has moved to a site nearby, which isn't counted here. In r²SCAN charge −1 lies 1.92 eV lower, by its relaxation alone, once the defect has moved to a site nearby, which isn't counted here.", "HSE06": 1.75, "HISS": 1.96, "TASK": 1.69, "r²SCAN": 1.53}], "agreement": {"margin": 0.05, "HISS against HSE06": {"on_each_member's_sign": {"agree": 3, "disagree": 0, "too_close_to_tell": 2}, "on_each_pair's_order": {"agree": 9, "disagree": 0, "too_close_to_tell": 1}, "mean_difference": 0.106, "mean_absolute_difference_as_percent_of_the_mean_size": 25.5, "mean_absolute_difference_in_changes_between_members_as_percent_of_their_mean_size": 9.0}, "TASK against HSE06": {"on_each_member's_sign": {"agree": 3, "disagree": 1, "too_close_to_tell": 1}, "on_each_pair's_order": {"agree": 7, "disagree": 1, "too_close_to_tell": 2}, "mean_difference": -0.292, "mean_absolute_difference_as_percent_of_the_mean_size": 70.2, "mean_absolute_difference_in_changes_between_members_as_percent_of_their_mean_size": 26.5}, "r²SCAN against HSE06": {"on_each_member's_sign": {"agree": 3, "disagree": 1, "too_close_to_tell": 1}, "on_each_pair's_order": {"agree": 7, "disagree": 1, "too_close_to_tell": 2}, "mean_difference": -0.242, "mean_absolute_difference_as_percent_of_the_mean_size": 58.2, "mean_absolute_difference_in_changes_between_members_as_percent_of_their_mean_size": 9.0}}}, {"quantity": "the formation energy of charge +1, in eV, from the site with its H, with atoms exchanged with their elements and the Fermi level at the valence edge of Si", "methods_and_checks": ["Plane-wave PAW DFT, with waves that fade out about a cutoff of 510 eV and end at 561, the one k-point (¼, ¼, ¼) and 0.01 eV of Gaussian smearing. The meta-GGA r²SCAN and the screened hybrid HSE06 each relaxed all the atoms, at a fixed lattice. Each cell is a periodic stack of 200 to 350 atoms or so, and a charge's images are corrected for in a model of layered dielectrics. Each charge has the lowest form that a search found near that site with the charge kept at the defect. Where a level lies outside the stack's gap, one of its charges is only metastable, and may lie several eV over a form that gives its carrier to the bands. A layer's band edges are calculated apart, in the same functional on a k-mesh, and lined up by the potential at its inner atoms. They are the bulk material's, and lack a thin layer's confinement, though a monolayer's are those of the lone sheet. A crystal's have r²SCAN's shift from spin–orbit coupling, which nothing else has, and a glass's lie in the tails of its bands. Against 10 measured levels of dangling bonds at Si and SiC under SiO₂, HSE06 was 0.58 eV off on average (28% of the gap). That failed our check, as it did no better between like cases than predicting no change. On Si its +1/0 levels were on average 0.31 eV too low (28%), and its 0/−1 levels 0.13 eV too high (12%). On SiC those of a C adatom over a second-layer C, which may not be the measured centre, were 2.01 eV too high (62%). Against 46 measured levels of main-group defects in bulk crystals, placed in the middle of such stacks' channels, HSE06 gave a value for 43, and was 0.13 eV off on average (7% of the gap). That missed our marks, but beat predicting no change between like cases. Against 24 measured levels of transition metals placed likewise, HSE06 was 0.18 eV off on average (13% of the gap). That passed our check. Against 9 measured levels in insulators, which are less surely assigned, HSE06 gave a value for 7, and was 0.54 eV off on average (8% of the insulator's calculated gap), mostly too low. That missed our marks, but beat predicting no change between like cases. Against 36 measured valence offsets at insulators, HSE06 was 0.73 eV off on average (36% of their size), mostly too low. That missed our marks, but beat predicting no change between like cases. HSE06's isotropic hyperfine couplings were a median of 22% from 9 measured ones. That missed our marks, but beat predicting no change between like cases."], "members": [{"member": "a dangling bond on Si, backed by three O, 2.6 Å into the amorphous SiO₂ from interface 1, Si(001) under SiO₂ (at H141)", "HSE06": 1.97, "HISS": 2.0, "r²SCAN": 2.27}, {"member": "a dangling bond on Si, backed by three Si (a centre of the Pb family), 1.1 Å into the Si from interface 1, Si(001) under SiO₂ (at H132)", "HSE06": 1.16, "HISS": 1.15, "r²SCAN": 1.29}, {"member": "a dangling bond on Si, backed by three Si (a centre of the Pb family), 1.3 Å into the Si from interface 2, Si(001) under SiO₂ (at H136)", "HSE06": 1.32, "HISS": 1.26, "r²SCAN": 1.47}, {"member": "a dangling bond on Si, backed by three Si (a model of the Pb1 centre), 1.1 Å into the Si from interface 2, Si(001) under SiO₂ (at H139)", "HSE06": 0.98, "HISS": 0.96, "r²SCAN": 1.16}, {"member": "a dangling bond on Si, backed by two O and one Si, 0.9 Å into the amorphous SiO₂ from interface 1, Si(001) under SiO₂ (at H134)", "note": "In HSE06's charge +1 every held start rebonded, so that the defect left the site at which it was made, or spread into the glass. A level to a charge that stayed includes that rearrangement, which needn't be undone when the carrier returns. In r²SCAN charge 0 lies 1.61 eV lower, by its relaxation alone, once the defect has moved to a site nearby, which isn't counted here. In r²SCAN charge −1 lies 1.92 eV lower, by its relaxation alone, once the defect has moved to a site nearby, which isn't counted here.", "HSE06": -0.29, "HISS": -0.42, "r²SCAN": -0.11}], "agreement": {"margin": 0.05, "all methods": {"on_each_member's_sign": {"agree": 5, "disagree": 0}, "on_each_pair's_order": {"agree": 10, "disagree": 0}}, "HISS against HSE06": {"on_each_member's_sign": {"agree": 5, "disagree": 0}, "on_each_pair's_order": {"agree": 10, "disagree": 0}, "mean_difference": -0.038, "mean_absolute_difference_as_percent_of_the_mean_size": 4.4, "mean_absolute_difference_in_changes_between_members_as_percent_of_their_mean_size": 7.6}, "r²SCAN against HSE06": {"on_each_member's_sign": {"agree": 5, "disagree": 0}, "on_each_pair's_order": {"agree": 10, "disagree": 0}, "mean_difference": 0.188, "mean_absolute_difference_as_percent_of_the_mean_size": 16.4, "mean_absolute_difference_in_changes_between_members_as_percent_of_their_mean_size": 7.6}}}]}